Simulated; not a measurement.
{"formula": "KNaAgF6", "space_group": "C2", "property": "magnetic ordering temperature, exchange couplings and magnons", "method": {"name": "r²SCAN fit to collinear orders' energies, with a classical Monte Carlo", "program": "The DFT code and UppASD 6.0.2", "known_error": "Our tests had too few crystals with such spins to give its error."}, "notes": ["These values belong to the calculated collinear order, which may well not be the real one, and another order would have others.", "The couplings are from the energies of collinear orders, with the relaxed crystal held. 20 runs were made, in cells of up to 36 atoms. The k-meshes have 30 to 75 points.", "The model leaves out anisotropy, which can hold a collinear order against a small gain.", "The Curie–Weiss temperature is much rougher than an ordering temperature, and can have the wrong sign where couplings compete.", "A coupling's neighbours are the number of such pairs that an atom of its first site has, on average.", "With the same couplings, quantum spins S would have mean-field and Curie–Weiss temperatures (S + 1)/S times as large as these classical ones.", "The remaining notes are on the crystal's structure and ground state.", "r²SCAN can choose the wrong magnetic order, or give one to a crystal that really has none."], "caution": "Some of these results are doubtful; see the notes after them.", "values": {"curie_temperature_K": null, "mean_field_temperature_K": null, "curie_weiss_temperature_K": -0.29, "model_keeps_the_order": false, "magnon_bandwidth_meV": null, "mean_spins_with_what_they_induce_μB": {"Ag": 1.0}, "chief_couplings": [{"pair": "Ag–Ag", "distance_Å": 5.52, "neighbours": 2, "J_meV": -0.01}, {"pair": "Ag–Ag", "distance_Å": 5.62, "neighbours": 4, "J_meV": 0.02}, {"pair": "Ag–Ag", "distance_Å": 5.84, "neighbours": 2, "J_meV": -0.02}, {"pair": "Ag–Ag", "distance_Å": 7.84, "neighbours": 4, "J_meV": 0.0}, {"pair": "Ag–Ag", "distance_Å": 7.91, "neighbours": 4, "J_meV": -0.01}, {"pair": "Ag–Ag", "distance_Å": 7.97, "neighbours": 2, "J_meV": 0.0}, {"pair": "Ag–Ag", "distance_Å": 8.1, "neighbours": 2, "J_meV": -0.03}]}, "structure": {"cell": {"a": 5.839, "b": 9.609, "c": 5.521, "beta": 90.99}, "sites": [["K", "2a", 0, 0, 0], ["Na", "2b", 0, 0.6764, 0.5], ["Ag", "2b", 0, 0.3342, 0.5], ["F", "4c", 0.1388, 0.4793, 0.693], ["F", "4c", 0.1516, 0.1934, 0.6927], ["F", "4c", 0.2112, 0.8254, 0.7196]], "relaxed_in": "r²SCAN", "starting_structure": "a calculated one from the Alexandria database"}, "ground_state": {"method": "r²SCAN", "program": "dft", "energy_above_hull_meV_per_atom": 25, "magnetic_order": "ferromagnetic", "kind_of_order_is_decided_in_this_method": false}, "notes_on_the_results": {"notes": ["They are fitted to E = −Σ J e·e over pairs of unit vectors, so a positive J favours parallel spins. There are 7 couplings, out to 8.1 Å, which take in those of longer bonds. The fit misses the energies by 0.00 meV per spin, where those energies span 0.14 meV per spin. Divalent silver is like divalent copper, for which KCuF₃ came out over four times too warm, and it has hardly been tested here. One of the orders lies 0.11 meV per spin below the calculated order.", "All of one atom's couplings add up to: Ag −0.08 meV.", "Cooled in UppASD, the model ends in a spiral with a period of about 14 Å, 0.11 meV per spin below this order. In that state the Ag–Ag pairs at 7.91 Å that are parallel in this order have a mean cosine of −0.95, and the Ag–Ag pairs at 8.10 Å that are parallel in this order have a mean cosine of −0.96.", "In a classical Monte Carlo (UppASD) the cooled state orders at 0.35 K, against 0.53 K in mean field. Since that state isn't the collinear order that was calculated, neither of its temperatures is given as a value.", "The remaining notes are on the crystal's structure and ground state.", "The magnetic order is undecided, since the lowest states are too close to rank with confidence.", "Without a U, the gap in r²SCAN of a compound with moments on an open d shell can be several times too narrow."]}, "run_times": {"this_property": ["r²SCAN single point, 20 runs (spin-polarised): from 12 s (18 atoms, 60 k-points) to 68 s (36 atoms, 30 k-points) on 16 vCPUs, summing to 9.4 min.", "UppASD, classical Heisenberg Monte Carlo temperature scan with the model's ground state (1 spin and 10 couplings per cell, supercells of some thousands of spins): 44 s on 16 vCPUs (AMD EPYC).", "Together these used 2.7 vCPU-hours."]}}